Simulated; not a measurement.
{"material": "amorphous Y₄₅Ta₂₄Ti₂₂Sc₉ oxide", "nominal_atomic_percent": {"O": 64.91, "Sc": 3.16, "Ta": 8.42, "Ti": 7.72, "Y": 15.79}, "how_its_cells_were_made": "The learned potential PET-MAD-S 1.6 cooled 6 melts of about 101 atoms (starting temperature 3700 to 4400 K) at 81 to 96 K/ps, with its pressure corrected to DFT's, to 45% of their starting temperature, and then to 300 K in a few ps. VASP, in r²SCAN+rVV10 without spin, then relaxed each glass's atoms and volume at 0 K. Springs kept the hot anions from pairing. So fast a quench leaves more disorder than a real glass has, and the composition may really crystallise or unmix.", "cells": 6, "density": {"method": "The volume that VASP's r²SCAN+rVV10 gave after the learned potential's quench.", "known_error": "It was 4% from the measured density (root mean square) in 45 oxide glasses and dense films.", "g_per_cm3": 5.79}, "thermal_conductivity": {"method": "Calculated by the harmonic theory of Allen and Feldman, in r²SCAN+rVV10 without spin, by our plane-wave PAW DFT code. That relaxed each cell's atoms again at its volume, to 0.003 eV/Å, and found its force constants by perturbation theory, at 500 eV and Γ. They were interpolated to 4×4×4 wavevectors, with the long-ranged forces of the Born charges. A mode's diffusivity sums its couplings to the others by the heat flux, and we gave that sum's delta function a Gaussian's standard deviation of 1.1 meV, which is four spacings of the lower half of the modes. The modes have Bose–Einstein statistics, and the structure is frozen at every temperature. Anharmonicity, the long free paths of sound waves, any electrons' heat and a film's interfaces are left out.", "known_error": "It usually reads low, and it failed its check on films. For about 55 bulk oxide glasses at room temperature, it gave a median 0.8 of the measured value, and 0.65 to 1.1 for eight in ten. About a quarter of those were measured as diffusivities, which we multiplied by our own heat capacities. For 19 oxide and nitride films the median was 0.8 too, but that range was 0.5 to 1.6, and it predicted the changes between one laboratory's films no better than assuming none. In–Zn and In–Ga–Zn oxides read 0.45 to 0.75, and no oxide of Hf or Zr could be checked. Other temperatures are nearly unchecked, and the cold values can be much lower still, as Si₃N₄'s was at 100 K.", "numerical_tests": "In tests on three to fourteen oxide cells each, other k-points, a higher cutoff or HSE06 moved the value at 300 K by under 2%. Twice the atoms moved Al₂O₃'s by 2%, and SiO₂'s by −1 ± 8%. VASP's force constants, with our own sum, agreed within 3% in two cells.", "at_300_k_w_per_m_k": 0.88, "its_standard_error_over_the_cells": 0.01, "by_cell_at_300_k_w_per_m_k": {"1": 0.893, "2": 0.845, "3": 0.874, "4": 0.923, "5": 0.871, "6": 0.872}, "thermal_diffusivity_at_300_k_mm2_per_s": 0.359, "by_temperature_w_per_m_k": {"100 K": 0.433, "150 K": 0.606, "200 K": 0.73, "250 K": 0.818, "300 K": 0.88, "400 K": 0.957, "500 K": 1.0, "600 K": 1.03}}, "minimum_thermal_conductivity": {"method": "Cahill and Pohl's formula, for comparison, with the speeds of sound from Voigt's averages of VASP's r²SCAN+rVV10 elastic constants. For those a learned potential proposed how the ions follow a strain.", "known_error": "For about 75 oxides and nitrides, the value at 300 K was a median 1.0 times the measured one, and 0.7 to 1.6 for eight in ten. Such cells' Young's moduli average about a fifth under the measured ones, so the speeds are probably a tenth low.", "longitudinal_and_transverse_speeds_km_per_s": [5.34, 2.82], "at_300_k_w_per_m_k": 0.98, "at_high_temperature_w_per_m_k": 1.1}, "thermodynamics": {"method": "Our harmonic sums over the same r²SCAN+rVV10 modes of our DFT code, at constant volume.", "known_error": "They weren't checked against measurements. They leave out anharmonicity, expansion, the glass transition and the configurational entropy.", "heat_capacity_j_per_g_k": {"100 K": 0.173, "150 K": 0.264, "200 K": 0.335, "250 K": 0.386, "300 K": 0.423, "400 K": 0.471, "500 K": 0.498, "600 K": 0.515}, "vibrational_entropy_at_300_k_j_per_k_and_mole_of_atoms": 19.7, "zero_point_energy_mev_per_atom": 67.7}, "vibrations": {"method": "Our sums over the same harmonic r²SCAN+rVV10 modes and Allen–Feldman diffusivities of our DFT code, with the cells pooled. A participation ratio is 1 where all atoms share a mode's energy equally.", "known_error": "They weren't checked against measurements. In four cells of various glasses, VASP's wavenumbers agreed within about 5 cm⁻¹ (root mean square). So small a cell describes the lowest band poorly, and overstates a localised mode's participation ratio.", "columns": ["per cent of the modes", "their mean diffusivity in mm²/s", "per cent of the conductivity at 300 K", "their mean participation ratio at Γ", "per cent of the infrared intensity at Γ, by the Born charges of every cell"], "by_wavenumber_per_cm": {"0 to 50": [1.5, 0.92, 5.1, 0.18, 0.2], "50 to 100": [6.6, 0.539, 12.9, 0.24, 1.0], "100 to 150": [9.4, 0.432, 14.4, 0.29, 2.4], "150 to 200": [9.4, 0.398, 12.9, 0.37, 4.5], "200 to 250": [9.2, 0.356, 10.9, 0.41, 7.3], "250 to 300": [8.8, 0.329, 9.2, 0.44, 9.6], "300 to 350": [8.0, 0.286, 6.9, 0.4, 11.0], "350 to 400": [7.8, 0.29, 6.4, 0.37, 11.6], "400 to 450": [7.1, 0.281, 5.3, 0.35, 10.5], "450 to 500": [6.1, 0.274, 4.1, 0.29, 7.5], "500 to 550": [5.3, 0.279, 3.3, 0.27, 8.0], "550 to 600": [4.9, 0.273, 2.7, 0.25, 8.3], "600 to 650": [4.1, 0.29, 2.2, 0.24, 6.8], "650 to 700": [3.4, 0.296, 1.6, 0.23, 4.4], "700 to 750": [2.5, 0.29, 1.1, 0.22, 3.1], "750 to 800": [2.5, 0.248, 0.8, 0.18, 1.8], "800 to 850": [2.5, 0.125, 0.4, 0.12, 1.4], "850 to 900": [0.9, 0.071, 0.1, 0.06, 0.7], "900 to 950": [0.1, 0.031, 0.0, 0.02, 0.1], "950 to 1000": [0.1, 0.014, 0.0, 0.02, 0.1]}}, "dielectric_response": {"method": "Perturbation theory in r²SCAN+rVV10 by our DFT code, on a shifted 2×2×2 mesh, with the ions' part from the harmonic modes at Γ. One soft mode can dominate that part in a cell, so these are medians over every cell.", "known_error": "These weren't themselves checked against measurements. In 356 oxide cells both constants were a median 2% above those of a method in VASP, whose static constant erred by about 25% against measured oxides. That one was 1.6 to 1.8 times too high for five of nine films with much La or Zr, and only 0.4 to 0.6 of the four highest measured constants, those of Nb₂O₅, SrTa₂O₆, LaLuO₃ and a bismuth borate.", "electronic_dielectric_constant": 4.39, "static_dielectric_constant": 21.7, "mean_born_charges_e": {"O": -2.45, "Sc": 3.88, "Ta": 5.82, "Ti": 4.51, "Y": 3.98}}, "run_times": ["r²SCAN+rVV10 relaxation, perturbation theory with a field and Allen–Feldman sums in our DFT code, 6 runs (97 to 103 atoms): 542 to 687 s each on 16 vCPUs (AMD EPYC)."]}